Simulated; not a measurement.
{"series": "Quadrupole couplings: added H atoms in amorphous Ga–Zn oxide (Ga:Zn = 1:5)", "what_changes": "the site", "about": "These values are gathered from the members' own records, and the series may have further members that aren't given here. A pair of members is compared in the methods that have both. The methods disagree on it if two put it in opposite orders, each by more than any stated margin, and it's otherwise too close to tell if one is within that margin. Signs are counted likewise. A percentage is null where the mean size is within the margin. Agreement between methods doesn't show that they're right.", "quantities": [{"quantity": "the size of ²H's C_Q at an H on metal at charge −1, in MHz", "methods_and_checks": ["Plane-wave PAW DFT in VASP 6.6.1, with the potentials In_d, Ga_d_GW, Zn, O and H, at 450 eV, in a periodic amorphous cell of about 72 metal atoms, made self-consistent at the one k-point (¼, ¼, ¼). Each run begins with a rough one in PBEsol, which in a charged cell gives a BRMIX warning, as it starts from neutral atoms. Every run is a single point at a structure that r²SCAN relaxed in our DFT code, in a cell that a learned potential had quenched. A defect's structure is a minimum from a search about one site. It needn't be the lowest there, nor its charge the stable one. Its O are matched to the perfect film's by the least movement, which also names any vacant site, and a distance from the defect is from the nearest of that site and its H. r²SCAN and LAK are meta-GGAs, and HSE06 is a screened hybrid. A quadrupole coupling, as NMR sees it, is C_Q = eQV_zz/h, where V_zz is the largest principal value in size of the electric field gradient at the nucleus, with the atoms at rest and no spin. η is that tensor's asymmetry, from 0 to 1, and near 1 the sign of C_Q means little. Q is 2.85783 for ²H, −25.58 for ¹⁷O, 772 for ¹¹⁵In, 107 for ⁷¹Ga and 122 for ⁶⁷Zn, in mb (Pyykkö, Mol. The cores are frozen, so their polarisation is left out. The atoms described are any H, any hydroxyl's O, the nearest metal to any H on metal and, where electrons are trapped, the nearby metal or pair of metals whose spheres gain most s electrons in r²SCAN. Beside an H, those must also match the metals that hold the electrons in our DFT code. If that leaves no O or no metal, the most changed one is added, which is that within 4 Å whose 1s level the defect moves most, up or down. In, Ga and Zn count as bonded to O within 2.65, 2.35 and 2.5 Å, and to H within 2.45, 2.2 and 2.25, and H to O within 1.3. Against PySCF's r²SCAN with all electrons in 11 small molecules, the gradients at In, Ga and Zn were on average 10 to 12% too small with the usual potentials, and 2 to 4% with semicore ones, which free the next s and p shells. With either they were about 4% too small at O, and 3% too large at H. In four cells of amorphous InGaZnO₄, semicore potentials raised In's by 10%, Ga's by 9% and Zn's by 4%. No value here is corrected for that. In five defects' cells with the usual potentials, a cutoff of 600 eV or four k-points moved an element's in r²SCAN by under 1% on average. No larger cell was tried, and no second code has repeated a film. Against seven measured couplings of Zn, Ga and O in crystalline oxides and hydroxides, r²SCAN's median miss was 20%, which misses our bar of 15%, LAK's 20% and HSE06's 18%. r²SCAN's were 20 to 26% too small at three Ga, 43% at the one Zn, and up to 17% too large at three O. With semicore potentials, which we tried afterwards, its median miss was 18%. We found none at In or H, or in a film."], "members": [{"note": "Its form leaves a lasting rearrangement of the film. Its form is of a sort that usually isn't the lowest at this charge.", "r²SCAN": 0.072, "LAK": 0.074, "HSE06": 0.075}, {"note": "Its form leaves a lasting rearrangement of the film. Its form is of a sort that usually isn't the lowest at this charge.", "r²SCAN": 0.066, "LAK": 0.069, "HSE06": 0.067}, {"note": "Its form is of a sort that usually isn't the lowest at this charge.", "r²SCAN": 0.051, "LAK": 0.053, "HSE06": 0.052}, {"note": "Its form is of a sort that usually isn't the lowest at this charge.", "r²SCAN": 0.038, "LAK": 0.039, "HSE06": 0.039}, {"note": "Its form is of a sort that usually isn't the lowest at this charge.", "r²SCAN": 0.059, "LAK": 0.06, "HSE06": 0.06}, {"note": "Its form is of a sort that usually isn't the lowest at this charge.", "r²SCAN": 0.066, "LAK": 0.068, "HSE06": 0.07}, {"note": "Its form leaves a lasting rearrangement of the film. Its form is of a sort that usually isn't the lowest at this charge.", "r²SCAN": 0.074, "LAK": 0.077, "HSE06": 0.076}, {"note": "Its form is of a sort that usually isn't the lowest at this charge.", "r²SCAN": 0.074, "LAK": 0.076, "HSE06": 0.078}, {"note": "Its form is of a sort that usually isn't the lowest at this charge.", "r²SCAN": 0.09, "LAK": 0.092, "HSE06": 0.093}, {"note": "Its form is of a sort that usually isn't the lowest at this charge.", "r²SCAN": 0.051, "LAK": 0.053, "HSE06": 0.055}, {"note": "Its form is of a sort that usually isn't the lowest at this charge.", "r²SCAN": 0.061, "LAK": 0.063, "HSE06": 0.063}, {"note": "Its form is of a sort that usually isn't the lowest at this charge.", "r²SCAN": 0.057, "LAK": 0.058, "HSE06": 0.059}, {"note": "Its form leaves a lasting rearrangement of the film. Its form is of a sort that usually isn't the lowest at this charge.", "r²SCAN": 0.087, "LAK": 0.089, "HSE06": 0.089}, {"note": "Its form leaves a lasting rearrangement of the film. Its form is of a sort that usually isn't the lowest at this charge.", "r²SCAN": 0.044, "LAK": 0.045, "HSE06": 0.046}, {"note": "Its form is of a sort that usually isn't the lowest at this charge.", "r²SCAN": 0.081, "LAK": 0.084, "HSE06": 0.082}, {"note": "Its form is of a sort that usually isn't the lowest at this charge.", "r²SCAN": 0.039, "LAK": 0.04, "HSE06": 0.041}, {"note": "Its form is of a sort that usually isn't the lowest at this charge.", "r²SCAN": 0.036, "LAK": 0.037, "HSE06": 0.038}, {"note": "Its form leaves a lasting rearrangement of the film. Its form is of a sort that usually isn't the lowest at this charge.", "r²SCAN": 0.082, "LAK": 0.084, "HSE06": 0.084}, {"note": "Its form is of a sort that usually isn't the lowest at this charge.", "r²SCAN": 0.052, "LAK": 0.053, "HSE06": 0.054}, {"note": "Its form is of a sort that usually isn't the lowest at this charge.", "r²SCAN": 0.041, "LAK": 0.042, "HSE06": 0.043}, {"note": "Its form leaves a lasting rearrangement of the film. Its form is of a sort that usually isn't the lowest at this charge.", "r²SCAN": 0.065, "LAK": 0.067, "HSE06": 0.066}, {"note": "Its form leaves a lasting rearrangement of the film. Its form is of a sort that usually isn't the lowest at this charge.", "r²SCAN": 0.06, "LAK": 0.061, "HSE06": 0.062}, {"note": "Its form is of a sort that usually isn't the lowest at this charge.", "r²SCAN": 0.058, "LAK": 0.06, "HSE06": 0.061}, {"note": "Its form is of a sort that usually isn't the lowest at this charge.", "r²SCAN": 0.048, "LAK": 0.05, "HSE06": 0.05}, {"note": "Its form leaves a lasting rearrangement of the film. Its form is of a sort that usually isn't the lowest at this charge.", "r²SCAN": 0.068, "LAK": 0.07, "HSE06": 0.07}, {"note": "Its form is of a sort that usually isn't the lowest at this charge.", "r²SCAN": 0.079, "LAK": 0.082, "HSE06": 0.082}, {"note": "Its form leaves a lasting rearrangement of the film. Its form is of a sort that usually isn't the lowest at this charge.", "r²SCAN": 0.095, "LAK": 0.097, "HSE06": 0.097}], "agreement": {"margin": 0.002, "all methods": {"on_each_member's_sign": {"disagree": 0}, "on_each_pair's_order": {"agree": 325, "disagree": 0, "too_close_to_tell": 26}}, "LAK against r²SCAN": {"on_each_member's_sign": {"disagree": 0}, "on_each_pair's_order": {"agree": 327, "disagree": 0, "too_close_to_tell": 24}, "mean_difference": 0.00181, "mean_absolute_difference_as_percent_of_the_mean_size": 2.9, "mean_absolute_difference_in_changes_between_members_as_percent_of_their_mean_size": 3.7}, "HSE06 against r²SCAN": {"on_each_member's_sign": {"disagree": 0}, "on_each_pair's_order": {"agree": 325, "disagree": 0, "too_close_to_tell": 26}, "mean_difference": 0.00215, "mean_absolute_difference_as_percent_of_the_mean_size": 3.4, "mean_absolute_difference_in_changes_between_members_as_percent_of_their_mean_size": 5.0}}}, {"quantity": "the size of ²H's C_Q at a hydroxyl's H at charge −1 (with two electrons trapped on metals), in MHz", "methods_and_checks": ["Plane-wave PAW DFT in VASP 6.6.1, with the potentials In_d, Ga_d_GW, Zn, O and H, at 450 eV, in a periodic amorphous cell of about 72 metal atoms, made self-consistent at the one k-point (¼, ¼, ¼). Each run begins with a rough one in PBEsol, which in a charged cell gives a BRMIX warning, as it starts from neutral atoms. Every run is a single point at a structure that r²SCAN relaxed in our DFT code, in a cell that a learned potential had quenched. A defect's structure is a minimum from a search about one site. It needn't be the lowest there, nor its charge the stable one. Its O are matched to the perfect film's by the least movement, which also names any vacant site, and a distance from the defect is from the nearest of that site and its H. r²SCAN and LAK are meta-GGAs, and HSE06 is a screened hybrid. A quadrupole coupling, as NMR sees it, is C_Q = eQV_zz/h, where V_zz is the largest principal value in size of the electric field gradient at the nucleus, with the atoms at rest and no spin. η is that tensor's asymmetry, from 0 to 1, and near 1 the sign of C_Q means little. Q is 2.85783 for ²H, −25.58 for ¹⁷O, 772 for ¹¹⁵In, 107 for ⁷¹Ga and 122 for ⁶⁷Zn, in mb (Pyykkö, Mol. The cores are frozen, so their polarisation is left out. The atoms described are any H, any hydroxyl's O, the nearest metal to any H on metal and, where electrons are trapped, the nearby metal or pair of metals whose spheres gain most s electrons in r²SCAN. Beside an H, those must also match the metals that hold the electrons in our DFT code. If that leaves no O or no metal, the most changed one is added, which is that within 4 Å whose 1s level the defect moves most, up or down. In, Ga and Zn count as bonded to O within 2.65, 2.35 and 2.5 Å, and to H within 2.45, 2.2 and 2.25, and H to O within 1.3. Against PySCF's r²SCAN with all electrons in 11 small molecules, the gradients at In, Ga and Zn were on average 10 to 12% too small with the usual potentials, and 2 to 4% with semicore ones, which free the next s and p shells. With either they were about 4% too small at O, and 3% too large at H. In four cells of amorphous InGaZnO₄, semicore potentials raised In's by 10%, Ga's by 9% and Zn's by 4%. No value here is corrected for that. In five defects' cells with the usual potentials, a cutoff of 600 eV or four k-points moved an element's in r²SCAN by under 1% on average. No larger cell was tried, and no second code has repeated a film. Against seven measured couplings of Zn, Ga and O in crystalline oxides and hydroxides, r²SCAN's median miss was 20%, which misses our bar of 15%, LAK's 20% and HSE06's 18%. r²SCAN's were 20 to 26% too small at three Ga, 43% at the one Zn, and up to 17% too large at three O. With semicore potentials, which we tried afterwards, its median miss was 18%. We found none at In or H, or in a film."], "members": [{"note": "Its form leaves a lasting rearrangement of the film. Its form is of a sort that in HSE06 is almost never as stable as charge +1, except in Ga-rich films with no In.", "LAK": 0.211}, {"note": "Its form leaves a lasting rearrangement of the film. Its form lies over another that a wider search found at its site. Its form is of a sort that in HSE06 is almost never as stable as charge +1, except in Ga-rich films with no In.", "r²SCAN": 0.158, "LAK": 0.153, "HSE06": 0.157}, {"note": "Its form is shallow in r²SCAN, and may ionise in a larger cell. Its form leaves a lasting rearrangement of the film. Its form lies over another that a wider search found at its site. Its form is of a sort that in HSE06 is almost never as stable as charge +1, except in Ga-rich films with no In.", "r²SCAN": 0.228, "LAK": 0.227, "HSE06": 0.229}, {"note": "Its form is of a sort that in HSE06 is almost never as stable as charge +1, except in Ga-rich films with no In.", "r²SCAN": 0.278, "LAK": 0.279, "HSE06": 0.28}, {"note": "Its form leaves a lasting rearrangement of the film. Its form is of a sort that in HSE06 is almost never as stable as charge +1, except in Ga-rich films with no In.", "r²SCAN": 0.287, "LAK": 0.288, "HSE06": 0.289}, {"note": "Its form is shallow in r²SCAN, and may ionise in a larger cell. Its form leaves a lasting rearrangement of the film. Its form is of a sort that in HSE06 is almost never as stable as charge +1, except in Ga-rich films with no In.", "r²SCAN": 0.25, "LAK": 0.249, "HSE06": 0.251}, {"note": "Its form is shallow in r²SCAN, and may ionise in a larger cell. Its form leaves a lasting rearrangement of the film. Its form lies over another that a wider search found at its site. Its form is of a sort that in HSE06 is almost never as stable as charge +1, except in Ga-rich films with no In.", "r²SCAN": 0.23, "LAK": 0.228, "HSE06": 0.231}, {"note": "Its form is shallow in r²SCAN, and may ionise in a larger cell. Its form lies over another that a wider search found at its site. Its form is of a sort that in HSE06 is almost never as stable as charge +1, except in Ga-rich films with no In.", "r²SCAN": 0.254, "LAK": 0.254, "HSE06": 0.255}, {"note": "Its form is shallow in r²SCAN, and may ionise in a larger cell. Its form is of a sort that in HSE06 is almost never as stable as charge +1, except in Ga-rich films with no In.", "r²SCAN": 0.301, "LAK": 0.302, "HSE06": 0.303}, {"note": "Its form is shallow in r²SCAN, and may ionise in a larger cell. Its form is of a sort that in HSE06 is almost never as stable as charge +1, except in Ga-rich films with no In.", "r²SCAN": 0.223, "HSE06": 0.223}, {"note": "Its form leaves a lasting rearrangement of the film. Its form is of a sort that in HSE06 is almost never as stable as charge +1, except in Ga-rich films with no In.", "r²SCAN": 0.282, "LAK": 0.283, "HSE06": 0.283}, {"note": "Its form is shallow in r²SCAN, and may ionise in a larger cell. Its form leaves a lasting rearrangement of the film. Its form is of a sort that in HSE06 is almost never as stable as charge +1, except in Ga-rich films with no In.", "r²SCAN": 0.273, "LAK": 0.272, "HSE06": 0.275}, {"note": "Its form leaves a lasting rearrangement of the film. Its form is of a sort that in HSE06 is almost never as stable as charge +1, except in Ga-rich films with no In.", "r²SCAN": 0.202, "LAK": 0.199, "HSE06": 0.202}, {"note": "Its form leaves a lasting rearrangement of the film. Its form is of a sort that in HSE06 is almost never as stable as charge +1, except in Ga-rich films with no In.", "r²SCAN": 0.278, "LAK": 0.278, "HSE06": 0.28}, {"note": "Its form is shallow in r²SCAN, and may ionise in a larger cell. Its form leaves a lasting rearrangement of the film. Its form is of a sort that in HSE06 is almost never as stable as charge +1, except in Ga-rich films with no In.", "r²SCAN": 0.156, "LAK": 0.152, "HSE06": 0.155}, {"note": "Its form leaves a lasting rearrangement of the film. Its form is of a sort that in HSE06 is almost never as stable as charge +1, except in Ga-rich films with no In.", "r²SCAN": 0.245, "LAK": 0.244, "HSE06": 0.245}, {"note": "Its form is shallow in r²SCAN, and may ionise in a larger cell. Its form lies over another that a wider search found at its site. Its form is of a sort that in HSE06 is almost never as stable as charge +1, except in Ga-rich films with no In.", "r²SCAN": 0.167, "LAK": 0.163, "HSE06": 0.167}, {"note": "Its form is shallow in r²SCAN, and may ionise in a larger cell. Its form leaves a lasting rearrangement of the film. Its form is of a sort that in HSE06 is almost never as stable as charge +1, except in Ga-rich films with no In.", "r²SCAN": 0.287, "LAK": 0.288, "HSE06": 0.289}, {"note": "Its form leaves a lasting rearrangement of the film. Its form is of a sort that in HSE06 is almost never as stable as charge +1, except in Ga-rich films with no In.", "r²SCAN": 0.202, "LAK": 0.199, "HSE06": 0.202}, {"note": "Its form leaves a lasting rearrangement of the film. Its form is of a sort that in HSE06 is almost never as stable as charge +1, except in Ga-rich films with no In.", "r²SCAN": 0.245, "LAK": 0.245, "HSE06": 0.247}, {"note": "Its form is shallow in r²SCAN, and may ionise in a larger cell. Its form is of a sort that in HSE06 is almost never as stable as charge +1, except in Ga-rich films with no In.", "r²SCAN": 0.282, "LAK": 0.282, "HSE06": 0.284}, {"note": "Its form leaves a lasting rearrangement of the film. Its form is of a sort that in HSE06 is almost never as stable as charge +1, except in Ga-rich films with no In."}, {"note": "Its form is shallow in r²SCAN, and may ionise in a larger cell. Its form is of a sort that in HSE06 is almost never as stable as charge +1, except in Ga-rich films with no In.", "r²SCAN": 0.223, "HSE06": 0.224}, {"note": "Its form lies over another that a wider search found at its site. Its form is of a sort that in HSE06 is almost never as stable as charge +1, except in Ga-rich films with no In.", "r²SCAN": 0.282, "LAK": 0.282, "HSE06": 0.284}, {"note": "Its form leaves a lasting rearrangement of the film. Its form is of a sort that in HSE06 is almost never as stable as charge +1, except in Ga-rich films with no In.", "LAK": 0.211, "HSE06": 0.213}, {"note": "Its form leaves a lasting rearrangement of the film. Its form is of a sort that in HSE06 is almost never as stable as charge +1, except in Ga-rich films with no In.", "r²SCAN": 0.238, "LAK": 0.237, "HSE06": 0.239}, {"note": "Its form leaves a lasting rearrangement of the film. Its form is of a sort that in HSE06 is almost never as stable as charge +1, except in Ga-rich films with no In."}, {"note": "Its form is shallow in r²SCAN, and may ionise in a larger cell. Its form leaves a lasting rearrangement of the film. Its form is of a sort that in HSE06 is almost never as stable as charge +1, except in Ga-rich films with no In.", "r²SCAN": 0.206, "LAK": 0.204, "HSE06": 0.207}, {"note": "Its form is of a sort that in HSE06 is almost never as stable as charge +1, except in Ga-rich films with no In.", "r²SCAN": 0.283, "LAK": 0.283, "HSE06": 0.284}, {"note": "Its form is shallow in r²SCAN, and may ionise in a larger cell. Its form leaves a lasting rearrangement of the film. Its form is of a sort that in HSE06 is almost never as stable as charge +1, except in Ga-rich films with no In.", "r²SCAN": 0.272, "LAK": 0.272, "HSE06": 0.273}]}, {"quantity": "the size of ²H's C_Q at a hydroxyl's H at charge +1, in MHz", "methods_and_checks": ["Plane-wave PAW DFT in VASP 6.6.1, with the potentials In_d, Ga_d_GW, Zn, O and H, at 450 eV, in a periodic amorphous cell of about 72 metal atoms, made self-consistent at the one k-point (¼, ¼, ¼). Each run begins with a rough one in PBEsol, which in a charged cell gives a BRMIX warning, as it starts from neutral atoms. Every run is a single point at a structure that r²SCAN relaxed in our DFT code, in a cell that a learned potential had quenched. A defect's structure is a minimum from a search about one site. It needn't be the lowest there, nor its charge the stable one. Its O are matched to the perfect film's by the least movement, which also names any vacant site, and a distance from the defect is from the nearest of that site and its H. r²SCAN and LAK are meta-GGAs, and HSE06 is a screened hybrid. A quadrupole coupling, as NMR sees it, is C_Q = eQV_zz/h, where V_zz is the largest principal value in size of the electric field gradient at the nucleus, with the atoms at rest and no spin. η is that tensor's asymmetry, from 0 to 1, and near 1 the sign of C_Q means little. Q is 2.85783 for ²H, −25.58 for ¹⁷O, 772 for ¹¹⁵In, 107 for ⁷¹Ga and 122 for ⁶⁷Zn, in mb (Pyykkö, Mol. The cores are frozen, so their polarisation is left out. The atoms described are any H, any hydroxyl's O, the nearest metal to any H on metal and, where electrons are trapped, the nearby metal or pair of metals whose spheres gain most s electrons in r²SCAN. Beside an H, those must also match the metals that hold the electrons in our DFT code. If that leaves no O or no metal, the most changed one is added, which is that within 4 Å whose 1s level the defect moves most, up or down. In, Ga and Zn count as bonded to O within 2.65, 2.35 and 2.5 Å, and to H within 2.45, 2.2 and 2.25, and H to O within 1.3. Against PySCF's r²SCAN with all electrons in 11 small molecules, the gradients at In, Ga and Zn were on average 10 to 12% too small with the usual potentials, and 2 to 4% with semicore ones, which free the next s and p shells. With either they were about 4% too small at O, and 3% too large at H. In four cells of amorphous InGaZnO₄, semicore potentials raised In's by 10%, Ga's by 9% and Zn's by 4%. No value here is corrected for that. In five defects' cells with the usual potentials, a cutoff of 600 eV or four k-points moved an element's in r²SCAN by under 1% on average. No larger cell was tried, and no second code has repeated a film. Against seven measured couplings of Zn, Ga and O in crystalline oxides and hydroxides, r²SCAN's median miss was 20%, which misses our bar of 15%, LAK's 20% and HSE06's 18%. r²SCAN's were 20 to 26% too small at three Ga, 43% at the one Zn, and up to 17% too large at three O. With semicore potentials, which we tried afterwards, its median miss was 18%. We found none at In or H, or in a film."], "members": [{"r²SCAN": 0.298, "LAK": 0.299, "HSE06": 0.299}, {"note": "Its form leaves a lasting rearrangement of the film.", "r²SCAN": 0.292, "LAK": 0.293, "HSE06": 0.293}, {"note": "Its form leaves a lasting rearrangement of the film.", "LAK": 0.186}, {"r²SCAN": 0.28, "LAK": 0.28, "HSE06": 0.281}, {"r²SCAN": 0.298, "LAK": 0.298, "HSE06": 0.299}, {"note": "Its form leaves a lasting rearrangement of the film.", "r²SCAN": 0.294, "LAK": 0.295}, {"r²SCAN": 0.204, "LAK": 0.202, "HSE06": 0.205}, {"r²SCAN": 0.229, "LAK": 0.228, "HSE06": 0.23}, {"note": "Its form leaves a lasting rearrangement of the film.", "r²SCAN": 0.292, "LAK": 0.293, "HSE06": 0.293}, {"note": "Its form leaves a lasting rearrangement of the film.", "r²SCAN": 0.272, "LAK": 0.272, "HSE06": 0.273}, {"r²SCAN": 0.294, "LAK": 0.294, "HSE06": 0.295}, {"note": "Its form leaves a lasting rearrangement of the film.", "r²SCAN": 0.171, "LAK": 0.167, "HSE06": 0.17}, {"note": "Its form lies over another that a wider search found at its site."}, {"r²SCAN": 0.206, "LAK": 0.204, "HSE06": 0.206}, {"r²SCAN": 0.292, "LAK": 0.292, "HSE06": 0.294}, {"r²SCAN": 0.227, "LAK": 0.226, "HSE06": 0.227}, {"r²SCAN": 0.165, "LAK": 0.162, "HSE06": 0.165}, {"r²SCAN": 0.275, "LAK": 0.274, "HSE06": 0.277}, {"r²SCAN": 0.255, "LAK": 0.255, "HSE06": 0.256}, {"r²SCAN": 0.174, "LAK": 0.172, "HSE06": 0.174}, {"note": "Its form leaves a lasting rearrangement of the film.", "r²SCAN": 0.223, "LAK": 0.222, "HSE06": 0.224}, {"note": "Its form leaves a lasting rearrangement of the film."}, {"note": "Its form lies over another that a wider search found at its site.", "r²SCAN": 0.24, "LAK": 0.24, "HSE06": 0.241}, {"note": "Its form leaves a lasting rearrangement of the film."}, {"r²SCAN": 0.258, "LAK": 0.257, "HSE06": 0.259}, {"note": "Its form leaves a lasting rearrangement of the film."}]}, {"quantity": "the size of ¹⁷O's C_Q at the most changed O within 4 Å at charge −1, in MHz", "methods_and_checks": ["Plane-wave PAW DFT in VASP 6.6.1, with the potentials In_d, Ga_d_GW, Zn, O and H, at 450 eV, in a periodic amorphous cell of about 72 metal atoms, made self-consistent at the one k-point (¼, ¼, ¼). Each run begins with a rough one in PBEsol, which in a charged cell gives a BRMIX warning, as it starts from neutral atoms. Every run is a single point at a structure that r²SCAN relaxed in our DFT code, in a cell that a learned potential had quenched. A defect's structure is a minimum from a search about one site. It needn't be the lowest there, nor its charge the stable one. Its O are matched to the perfect film's by the least movement, which also names any vacant site, and a distance from the defect is from the nearest of that site and its H. r²SCAN and LAK are meta-GGAs, and HSE06 is a screened hybrid. A quadrupole coupling, as NMR sees it, is C_Q = eQV_zz/h, where V_zz is the largest principal value in size of the electric field gradient at the nucleus, with the atoms at rest and no spin. η is that tensor's asymmetry, from 0 to 1, and near 1 the sign of C_Q means little. Q is 2.85783 for ²H, −25.58 for ¹⁷O, 772 for ¹¹⁵In, 107 for ⁷¹Ga and 122 for ⁶⁷Zn, in mb (Pyykkö, Mol. The cores are frozen, so their polarisation is left out. The atoms described are any H, any hydroxyl's O, the nearest metal to any H on metal and, where electrons are trapped, the nearby metal or pair of metals whose spheres gain most s electrons in r²SCAN. Beside an H, those must also match the metals that hold the electrons in our DFT code. If that leaves no O or no metal, the most changed one is added, which is that within 4 Å whose 1s level the defect moves most, up or down. In, Ga and Zn count as bonded to O within 2.65, 2.35 and 2.5 Å, and to H within 2.45, 2.2 and 2.25, and H to O within 1.3. Against PySCF's r²SCAN with all electrons in 11 small molecules, the gradients at In, Ga and Zn were on average 10 to 12% too small with the usual potentials, and 2 to 4% with semicore ones, which free the next s and p shells. With either they were about 4% too small at O, and 3% too large at H. In four cells of amorphous InGaZnO₄, semicore potentials raised In's by 10%, Ga's by 9% and Zn's by 4%. No value here is corrected for that. In five defects' cells with the usual potentials, a cutoff of 600 eV or four k-points moved an element's in r²SCAN by under 1% on average. No larger cell was tried, and no second code has repeated a film. Against seven measured couplings of Zn, Ga and O in crystalline oxides and hydroxides, r²SCAN's median miss was 20%, which misses our bar of 15%, LAK's 20% and HSE06's 18%. r²SCAN's were 20 to 26% too small at three Ga, 43% at the one Zn, and up to 17% too large at three O. With semicore potentials, which we tried afterwards, its median miss was 18%. We found none at In or H, or in a film."], "members": [{"member": "cell 1, site 107, O 108 (Zn3)", "note": "Its form leaves a lasting rearrangement of the film. Its form is of a sort that usually isn't the lowest at this charge.", "LAK": 4.33, "HSE06": 4.92}, {"note": "Its form leaves a lasting rearrangement of the film. Its form is of a sort that usually isn't the lowest at this charge.", "r²SCAN": 1.54, "LAK": 1.4, "HSE06": 1.66}, {"member": "cell 1, site 76, O 132 (Zn3)", "note": "Its form is of a sort that usually isn't the lowest at this charge.", "r²SCAN": 5.01, "LAK": 4.75, "HSE06": 5.06}, {"member": "cell 1, site 86, O 136 (Zn4)", "note": "Its form is of a sort that usually isn't the lowest at this charge.", "r²SCAN": 2.36, "LAK": 2.29, "HSE06": 2.41}, {"note": "Its form is of a sort that usually isn't the lowest at this charge.", "r²SCAN": 3.87, "LAK": 3.61}, {"member": "cell 2, site 142, O 120 (Zn4)", "note": "Its form is of a sort that usually isn't the lowest at this charge.", "r²SCAN": 2.74, "LAK": 2.59, "HSE06": 2.86}, {"member": "cell 2, site 72, O 72 (GaZn3)", "note": "Its form leaves a lasting rearrangement of the film. Its form is of a sort that usually isn't the lowest at this charge.", "r²SCAN": 2.04, "LAK": 1.93, "HSE06": 2.07}, {"member": "cell 2, site 83, O 108 (Zn3)", "note": "Its form is of a sort that usually isn't the lowest at this charge.", "r²SCAN": 3.22, "LAK": 2.96, "HSE06": 3.34}, {"member": "cell 3, site 119, O 115 (Ga2Zn)", "note": "Its form is of a sort that usually isn't the lowest at this charge.", "r²SCAN": 4.63, "LAK": 4.33, "HSE06": 4.82}, {"note": "Its form is of a sort that usually isn't the lowest at this charge.", "r²SCAN": 2.95, "LAK": 2.86, "HSE06": 3.05}, {"member": "cell 3, site 90, O 118 (Zn4)", "note": "Its form is of a sort that usually isn't the lowest at this charge.", "r²SCAN": 1.18, "LAK": 1.12, "HSE06": 1.21}, {"note": "Its form is of a sort that usually isn't the lowest at this charge.", "r²SCAN": 2.83, "LAK": 2.69, "HSE06": 2.89}, {"note": "Its form leaves a lasting rearrangement of the film. Its form is of a sort that usually isn't the lowest at this charge.", "r²SCAN": 5.43, "LAK": 5.29, "HSE06": 5.49}, {"member": "cell 4, site 143, O 117 (Zn4)", "note": "Its form leaves a lasting rearrangement of the film. Its form is of a sort that usually isn't the lowest at this charge.", "r²SCAN": 2.79, "LAK": 2.64, "HSE06": 2.88}, {"member": "cell 4, site 96, O 87 (Zn4)", "note": "Its form is of a sort that usually isn't the lowest at this charge.", "LAK": 4.25, "HSE06": 4.66}, {"note": "Its form is of a sort that usually isn't the lowest at this charge.", "r²SCAN": 3.79, "LAK": 3.67, "HSE06": 3.89}, {"member": "cell 5, site 117, O 94 (Zn5)", "note": "Its form is of a sort that usually isn't the lowest at this charge.", "r²SCAN": 1.41, "LAK": 1.42, "HSE06": 1.43}, {"member": "cell 5, site 128, O 128 (Zn4)", "note": "Its form leaves a lasting rearrangement of the film. Its form is of a sort that usually isn't the lowest at this charge.", "r²SCAN": 2.98, "LAK": 2.85, "HSE06": 3.06}, {"note": "Its form is of a sort that usually isn't the lowest at this charge.", "r²SCAN": 3.03, "LAK": 2.88, "HSE06": 3.14}, {"note": "Its form is of a sort that usually isn't the lowest at this charge.", "r²SCAN": 3.7, "LAK": 3.56, "HSE06": 3.76}, {"note": "Its form leaves a lasting rearrangement of the film. Its form is of a sort that usually isn't the lowest at this charge.", "r²SCAN": 2.2, "LAK": 2.13, "HSE06": 2.25}, {"member": "cell 6, site 72, O 106 (GaZn2)", "note": "Its form leaves a lasting rearrangement of the film. Its form is of a sort that usually isn't the lowest at this charge.", "r²SCAN": 4.66, "LAK": 4.32, "HSE06": 4.85}, {"member": "cell 6, site 91, O 132 (GaZn3)", "note": "Its form is of a sort that usually isn't the lowest at this charge.", "r²SCAN": 3.34, "LAK": 3.23, "HSE06": 3.41}, {"note": "Its form is of a sort that usually isn't the lowest at this charge.", "r²SCAN": 4.56, "LAK": 4.28, "HSE06": 4.69}, {"note": "Its form leaves a lasting rearrangement of the film. Its form is of a sort that usually isn't the lowest at this charge.", "r²SCAN": 2.83, "LAK": 2.68, "HSE06": 2.97}, {"member": "cell 7, site 131, O 90 (GaZn3)", "note": "Its form is of a sort that usually isn't the lowest at this charge.", "r²SCAN": 1.68, "LAK": 1.58, "HSE06": 1.76}, {"note": "Its form leaves a lasting rearrangement of the film. Its form is of a sort that usually isn't the lowest at this charge.", "r²SCAN": 2.23, "LAK": 2.09, "HSE06": 2.33}]}, {"quantity": "the size of ¹⁷O's C_Q at a hydroxyl's O at charge −1 (with two electrons trapped on metals), in MHz", "methods_and_checks": ["Plane-wave PAW DFT in VASP 6.6.1, with the potentials In_d, Ga_d_GW, Zn, O and H, at 450 eV, in a periodic amorphous cell of about 72 metal atoms, made self-consistent at the one k-point (¼, ¼, ¼). Each run begins with a rough one in PBEsol, which in a charged cell gives a BRMIX warning, as it starts from neutral atoms. Every run is a single point at a structure that r²SCAN relaxed in our DFT code, in a cell that a learned potential had quenched. A defect's structure is a minimum from a search about one site. It needn't be the lowest there, nor its charge the stable one. Its O are matched to the perfect film's by the least movement, which also names any vacant site, and a distance from the defect is from the nearest of that site and its H. r²SCAN and LAK are meta-GGAs, and HSE06 is a screened hybrid. A quadrupole coupling, as NMR sees it, is C_Q = eQV_zz/h, where V_zz is the largest principal value in size of the electric field gradient at the nucleus, with the atoms at rest and no spin. η is that tensor's asymmetry, from 0 to 1, and near 1 the sign of C_Q means little. Q is 2.85783 for ²H, −25.58 for ¹⁷O, 772 for ¹¹⁵In, 107 for ⁷¹Ga and 122 for ⁶⁷Zn, in mb (Pyykkö, Mol. The cores are frozen, so their polarisation is left out. The atoms described are any H, any hydroxyl's O, the nearest metal to any H on metal and, where electrons are trapped, the nearby metal or pair of metals whose spheres gain most s electrons in r²SCAN. Beside an H, those must also match the metals that hold the electrons in our DFT code. If that leaves no O or no metal, the most changed one is added, which is that within 4 Å whose 1s level the defect moves most, up or down. In, Ga and Zn count as bonded to O within 2.65, 2.35 and 2.5 Å, and to H within 2.45, 2.2 and 2.25, and H to O within 1.3. Against PySCF's r²SCAN with all electrons in 11 small molecules, the gradients at In, Ga and Zn were on average 10 to 12% too small with the usual potentials, and 2 to 4% with semicore ones, which free the next s and p shells. With either they were about 4% too small at O, and 3% too large at H. In four cells of amorphous InGaZnO₄, semicore potentials raised In's by 10%, Ga's by 9% and Zn's by 4%. No value here is corrected for that. In five defects' cells with the usual potentials, a cutoff of 600 eV or four k-points moved an element's in r²SCAN by under 1% on average. No larger cell was tried, and no second code has repeated a film. Against seven measured couplings of Zn, Ga and O in crystalline oxides and hydroxides, r²SCAN's median miss was 20%, which misses our bar of 15%, LAK's 20% and HSE06's 18%. r²SCAN's were 20 to 26% too small at three Ga, 43% at the one Zn, and up to 17% too large at three O. With semicore potentials, which we tried afterwards, its median miss was 18%. We found none at In or H, or in a film."], "members": [{"member": "cell 1, site 107, O 149 (Zn3)", "note": "Its form leaves a lasting rearrangement of the film. Its form is of a sort that in HSE06 is almost never as stable as charge +1, except in Ga-rich films with no In.", "r²SCAN": 4.99, "LAK": 5.2, "HSE06": 5.07}, {"note": "Its form leaves a lasting rearrangement of the film. Its form lies over another that a wider search found at its site. Its form is of a sort that in HSE06 is almost never as stable as charge +1, except in Ga-rich films with no In.", "r²SCAN": 4.61, "LAK": 4.63, "HSE06": 4.73}, {"member": "cell 1, site 76, O 117 (Zn2)", "note": "Its form is shallow in r²SCAN, and may ionise in a larger cell. Its form leaves a lasting rearrangement of the film. Its form lies over another that a wider search found at its site. Its form is of a sort that in HSE06 is almost never as stable as charge +1, except in Ga-rich films with no In.", "r²SCAN": 4.62, "LAK": 4.82, "HSE06": 4.73}, {"member": "cell 1, site 86, O 128 (Zn3)", "note": "Its form is of a sort that in HSE06 is almost never as stable as charge +1, except in Ga-rich films with no In.", "r²SCAN": 5.6, "LAK": 5.95, "HSE06": 5.65}, {"member": "cell 2, site 108, O 90 (Zn3)", "note": "Its form leaves a lasting rearrangement of the film. Its form is of a sort that in HSE06 is almost never as stable as charge +1, except in Ga-rich films with no In.", "r²SCAN": 6.81, "LAK": 7.03, "HSE06": 6.86}, {"member": "cell 2, site 142, O 95 (GaZn2)", "note": "Its form is shallow in r²SCAN, and may ionise in a larger cell. Its form leaves a lasting rearrangement of the film. Its form is of a sort that in HSE06 is almost never as stable as charge +1, except in Ga-rich films with no In.", "r²SCAN": 5.13, "LAK": 5.43, "HSE06": 5.18}, {"member": "cell 2, site 72, O 85 (GaZn)", "note": "Its form is shallow in r²SCAN, and may ionise in a larger cell. Its form leaves a lasting rearrangement of the film. Its form lies over another that a wider search found at its site. Its form is of a sort that in HSE06 is almost never as stable as charge +1, except in Ga-rich films with no In.", "r²SCAN": 5.09, "LAK": 5.33, "HSE06": 5.2}, {"member": "cell 2, site 83, O 117 (Zn3)", "note": "Its form is shallow in r²SCAN, and may ionise in a larger cell. Its form lies over another that a wider search found at its site. Its form is of a sort that in HSE06 is almost never as stable as charge +1, except in Ga-rich films with no In.", "r²SCAN": 5.58, "LAK": 5.74, "HSE06": 5.63}, {"note": "Its form is shallow in r²SCAN, and may ionise in a larger cell. Its form is of a sort that in HSE06 is almost never as stable as charge +1, except in Ga-rich films with no In.", "r²SCAN": 7.11, "LAK": 6.99, "HSE06": 7.26}, {"member": "cell 3, site 146, O 93 (Zn3)", "note": "Its form is shallow in r²SCAN, and may ionise in a larger cell. Its form is of a sort that in HSE06 is almost never as stable as charge +1, except in Ga-rich films with no In.", "r²SCAN": 5.06, "LAK": 5.4, "HSE06": 4.95}, {"member": "cell 3, site 84, O 92 (GaZn2)", "note": "Its form leaves a lasting rearrangement of the film. Its form is of a sort that in HSE06 is almost never as stable as charge +1, except in Ga-rich films with no In.", "LAK": 6.77, "HSE06": 6.62}, {"member": "cell 3, site 90, O 118 (Zn3)", "note": "Its form is shallow in r²SCAN, and may ionise in a larger cell. Its form leaves a lasting rearrangement of the film. Its form is of a sort that in HSE06 is almost never as stable as charge +1, except in Ga-rich films with no In.", "r²SCAN": 5.29, "LAK": 5.65, "HSE06": 5.42}, {"note": "Its form leaves a lasting rearrangement of the film. Its form is of a sort that in HSE06 is almost never as stable as charge +1, except in Ga-rich films with no In.", "r²SCAN": 3.47, "LAK": 3.87, "HSE06": 3.54}, {"note": "Its form leaves a lasting rearrangement of the film. Its form is of a sort that in HSE06 is almost never as stable as charge +1, except in Ga-rich films with no In.", "r²SCAN": 5.52, "LAK": 5.72, "HSE06": 5.62}, {"member": "cell 4, site 143, O 139 (Zn3)", "note": "Its form is shallow in r²SCAN, and may ionise in a larger cell. Its form leaves a lasting rearrangement of the film. Its form is of a sort that in HSE06 is almost never as stable as charge +1, except in Ga-rich films with no In.", "r²SCAN": 2.66, "LAK": 2.81, "HSE06": 2.85}, {"note": "Its form leaves a lasting rearrangement of the film. Its form is of a sort that in HSE06 is almost never as stable as charge +1, except in Ga-rich films with no In.", "r²SCAN": 5.77, "LAK": 5.98, "HSE06": 5.84}, {"note": "Its form is shallow in r²SCAN, and may ionise in a larger cell. Its form lies over another that a wider search found at its site. Its form is of a sort that in HSE06 is almost never as stable as charge +1, except in Ga-rich films with no In.", "r²SCAN": 5.01, "LAK": 4.81, "HSE06": 5.19}, {"note": "Its form is shallow in r²SCAN, and may ionise in a larger cell. Its form leaves a lasting rearrangement of the film. Its form is of a sort that in HSE06 is almost never as stable as charge +1, except in Ga-rich films with no In.", "r²SCAN": 6.07, "LAK": 6.41, "HSE06": 6.12}, {"member": "cell 5, site 117, O 79 (Zn3)", "note": "Its form leaves a lasting rearrangement of the film. Its form is of a sort that in HSE06 is almost never as stable as charge +1, except in Ga-rich films with no In.", "r²SCAN": 3.69, "LAK": 3.74, "HSE06": 3.76}, {"member": "cell 5, site 128, O 87 (Zn3)", "note": "Its form leaves a lasting rearrangement of the film. Its form is of a sort that in HSE06 is almost never as stable as charge +1, except in Ga-rich films with no In.", "r²SCAN": 5.06, "LAK": 5.38, "HSE06": 5.15}, {"note": "Its form is shallow in r²SCAN, and may ionise in a larger cell. Its form is of a sort that in HSE06 is almost never as stable as charge +1, except in Ga-rich films with no In.", "r²SCAN": 6.25, "LAK": 6.49, "HSE06": 6.3}, {"note": "Its form leaves a lasting rearrangement of the film. Its form is of a sort that in HSE06 is almost never as stable as charge +1, except in Ga-rich films with no In."}, {"note": "Its form is shallow in r²SCAN, and may ionise in a larger cell. Its form is of a sort that in HSE06 is almost never as stable as charge +1, except in Ga-rich films with no In.", "r²SCAN": 4.49, "LAK": 4.83, "HSE06": 4.57}, {"member": "cell 6, site 72, O 89 (GaZn)", "note": "Its form lies over another that a wider search found at its site. Its form is of a sort that in HSE06 is almost never as stable as charge +1, except in Ga-rich films with no In.", "r²SCAN": 7.24, "LAK": 7.58, "HSE06": 7.3}, {"member": "cell 6, site 72, from a search of the whole cell, O 145 (Zn3)", "note": "Its form leaves a lasting rearrangement of the film. Its form is of a sort that in HSE06 is almost never as stable as charge +1, except in Ga-rich films with no In.", "r²SCAN": 4.12, "LAK": 4.38, "HSE06": 4.23}, {"member": "cell 6, site 91, O 91 (Zn3)", "note": "Its form leaves a lasting rearrangement of the film. Its form is of a sort that in HSE06 is almost never as stable as charge +1, except in Ga-rich films with no In.", "r²SCAN": 5.62, "LAK": 5.81, "HSE06": 5.74}, {"note": "Its form leaves a lasting rearrangement of the film. Its form is of a sort that in HSE06 is almost never as stable as charge +1, except in Ga-rich films with no In."}, {"note": "Its form is shallow in r²SCAN, and may ionise in a larger cell. Its form leaves a lasting rearrangement of the film. Its form is of a sort that in HSE06 is almost never as stable as charge +1, except in Ga-rich films with no In.", "r²SCAN": 4.7, "LAK": 5.1, "HSE06": 4.81}, {"member": "cell 7, site 131, O 133 (GaZn)", "note": "Its form is of a sort that in HSE06 is almost never as stable as charge +1, except in Ga-rich films with no In.", "r²SCAN": 6.64, "LAK": 6.85, "HSE06": 6.69}, {"note": "Its form is shallow in r²SCAN, and may ionise in a larger cell. Its form leaves a lasting rearrangement of the film. Its form is of a sort that in HSE06 is almost never as stable as charge +1, except in Ga-rich films with no In.", "r²SCAN": 5.67, "LAK": 6.05, "HSE06": 5.69}]}, {"quantity": "the size of ¹⁷O's C_Q at a hydroxyl's O at charge +1, in MHz", "methods_and_checks": ["Plane-wave PAW DFT in VASP 6.6.1, with the potentials In_d, Ga_d_GW, Zn, O and H, at 450 eV, in a periodic amorphous cell of about 72 metal atoms, made self-consistent at the one k-point (¼, ¼, ¼). Each run begins with a rough one in PBEsol, which in a charged cell gives a BRMIX warning, as it starts from neutral atoms. Every run is a single point at a structure that r²SCAN relaxed in our DFT code, in a cell that a learned potential had quenched. A defect's structure is a minimum from a search about one site. It needn't be the lowest there, nor its charge the stable one. Its O are matched to the perfect film's by the least movement, which also names any vacant site, and a distance from the defect is from the nearest of that site and its H. r²SCAN and LAK are meta-GGAs, and HSE06 is a screened hybrid. A quadrupole coupling, as NMR sees it, is C_Q = eQV_zz/h, where V_zz is the largest principal value in size of the electric field gradient at the nucleus, with the atoms at rest and no spin. η is that tensor's asymmetry, from 0 to 1, and near 1 the sign of C_Q means little. Q is 2.85783 for ²H, −25.58 for ¹⁷O, 772 for ¹¹⁵In, 107 for ⁷¹Ga and 122 for ⁶⁷Zn, in mb (Pyykkö, Mol. The cores are frozen, so their polarisation is left out. The atoms described are any H, any hydroxyl's O, the nearest metal to any H on metal and, where electrons are trapped, the nearby metal or pair of metals whose spheres gain most s electrons in r²SCAN. Beside an H, those must also match the metals that hold the electrons in our DFT code. If that leaves no O or no metal, the most changed one is added, which is that within 4 Å whose 1s level the defect moves most, up or down. In, Ga and Zn count as bonded to O within 2.65, 2.35 and 2.5 Å, and to H within 2.45, 2.2 and 2.25, and H to O within 1.3. Against PySCF's r²SCAN with all electrons in 11 small molecules, the gradients at In, Ga and Zn were on average 10 to 12% too small with the usual potentials, and 2 to 4% with semicore ones, which free the next s and p shells. With either they were about 4% too small at O, and 3% too large at H. In four cells of amorphous InGaZnO₄, semicore potentials raised In's by 10%, Ga's by 9% and Zn's by 4%. No value here is corrected for that. In five defects' cells with the usual potentials, a cutoff of 600 eV or four k-points moved an element's in r²SCAN by under 1% on average. No larger cell was tried, and no second code has repeated a film. Against seven measured couplings of Zn, Ga and O in crystalline oxides and hydroxides, r²SCAN's median miss was 20%, which misses our bar of 15%, LAK's 20% and HSE06's 18%. r²SCAN's were 20 to 26% too small at three Ga, 43% at the one Zn, and up to 17% too large at three O. With semicore potentials, which we tried afterwards, its median miss was 18%. We found none at In or H, or in a film."], "members": [{"member": "cell 1, site 107, O 149 (Zn3)", "r²SCAN": 6.4, "LAK": 6.65, "HSE06": 6.49}, {"note": "Its form leaves a lasting rearrangement of the film.", "r²SCAN": 6.38, "LAK": 6.5, "HSE06": 6.49}, {"member": "cell 1, site 76, O 145 (Zn3)", "note": "Its form leaves a lasting rearrangement of the film.", "r²SCAN": 4.32, "LAK": 4.61, "HSE06": 4.38}, {"member": "cell 1, site 86, O 82 (Zn3)", "r²SCAN": 6.54, "LAK": 6.9, "HSE06": 6.57}, {"r²SCAN": 6.68, "LAK": 6.97, "HSE06": 6.72}, {"member": "cell 2, site 142, O 103 (Zn3)", "note": "Its form leaves a lasting rearrangement of the film.", "r²SCAN": 6.28, "LAK": 6.7, "HSE06": 6.32}, {"member": "cell 2, site 72, O 123 (Zn3)", "r²SCAN": 4.33, "LAK": 4.7, "HSE06": 4.38}, {"member": "cell 2, site 83, O 89 (GaZn)", "r²SCAN": 5.59, "LAK": 5.79, "HSE06": 5.67}, {"note": "Its form leaves a lasting rearrangement of the film.", "r²SCAN": 6.38, "LAK": 6.52, "HSE06": 6.46}, {"member": "cell 3, site 146, O 146 (Zn3)", "note": "Its form leaves a lasting rearrangement of the film.", "r²SCAN": 5.96, "LAK": 6.32, "HSE06": 6.03}, {"member": "cell 3, site 84, O 92 (GaZn2)", "r²SCAN": 6.78, "LAK": 7.03, "HSE06": 6.79}, {"member": "cell 3, site 90, O 90 (Zn3)", "note": "Its form leaves a lasting rearrangement of the film.", "r²SCAN": 3.81, "LAK": 4.05, "HSE06": 3.91}, {"note": "Its form lies over another that a wider search found at its site."}, {"r²SCAN": 4.35, "LAK": 4.53, "HSE06": 4.44}, {"member": "cell 4, site 143, O 134 (Zn3)", "r²SCAN": 6.21, "LAK": 6.56, "HSE06": 6.27}, {"member": "cell 4, site 96, O 128 (Zn3)", "r²SCAN": 5.15, "LAK": 5.49, "HSE06": 5.21}, {"r²SCAN": 4.24, "LAK": 4.27, "HSE06": 4.34}, {"r²SCAN": 5.9, "LAK": 6.24, "HSE06": 5.98}, {"member": "cell 5, site 128, O 87 (Zn3)", "r²SCAN": 5.58, "LAK": 5.87, "HSE06": 5.66}, {"r²SCAN": 4.04, "LAK": 4.37, "HSE06": 4.09}, {"note": "Its form leaves a lasting rearrangement of the film.", "r²SCAN": 5.77, "LAK": 5.87, "HSE06": 5.91}, {"note": "Its form leaves a lasting rearrangement of the film."}, {"member": "cell 6, site 72, O 145 (Zn2)", "note": "Its form lies over another that a wider search found at its site.", "LAK": 6.66, "HSE06": 6.96}, {"member": "cell 6, site 91, O 91 (Zn2)", "note": "Its form leaves a lasting rearrangement of the film.", "r²SCAN": 5.46, "LAK": 5.64, "HSE06": 5.56}, {"r²SCAN": 5.23, "LAK": 5.42, "HSE06": 5.33}, {"member": "cell 7, site 131, O 143 (Zn3)", "note": "Its form leaves a lasting rearrangement of the film.", "r²SCAN": 4.24, "LAK": 4.44, "HSE06": 4.33}]}, {"quantity": "the size of ⁶⁷Zn's C_Q at a metal with a share of the trapped electrons at charge −1 (with two electrons trapped on metals), in MHz", "methods_and_checks": ["Plane-wave PAW DFT in VASP 6.6.1, with the potentials In_d, Ga_d_GW, Zn, O and H, at 450 eV, in a periodic amorphous cell of about 72 metal atoms, made self-consistent at the one k-point (¼, ¼, ¼). Each run begins with a rough one in PBEsol, which in a charged cell gives a BRMIX warning, as it starts from neutral atoms. Every run is a single point at a structure that r²SCAN relaxed in our DFT code, in a cell that a learned potential had quenched. A defect's structure is a minimum from a search about one site. It needn't be the lowest there, nor its charge the stable one. Its O are matched to the perfect film's by the least movement, which also names any vacant site, and a distance from the defect is from the nearest of that site and its H. r²SCAN and LAK are meta-GGAs, and HSE06 is a screened hybrid. A quadrupole coupling, as NMR sees it, is C_Q = eQV_zz/h, where V_zz is the largest principal value in size of the electric field gradient at the nucleus, with the atoms at rest and no spin. η is that tensor's asymmetry, from 0 to 1, and near 1 the sign of C_Q means little. Q is 2.85783 for ²H, −25.58 for ¹⁷O, 772 for ¹¹⁵In, 107 for ⁷¹Ga and 122 for ⁶⁷Zn, in mb (Pyykkö, Mol. The cores are frozen, so their polarisation is left out. The atoms described are any H, any hydroxyl's O, the nearest metal to any H on metal and, where electrons are trapped, the nearby metal or pair of metals whose spheres gain most s electrons in r²SCAN. Beside an H, those must also match the metals that hold the electrons in our DFT code. If that leaves no O or no metal, the most changed one is added, which is that within 4 Å whose 1s level the defect moves most, up or down. In, Ga and Zn count as bonded to O within 2.65, 2.35 and 2.5 Å, and to H within 2.45, 2.2 and 2.25, and H to O within 1.3. Against PySCF's r²SCAN with all electrons in 11 small molecules, the gradients at In, Ga and Zn were on average 10 to 12% too small with the usual potentials, and 2 to 4% with semicore ones, which free the next s and p shells. With either they were about 4% too small at O, and 3% too large at H. In four cells of amorphous InGaZnO₄, semicore potentials raised In's by 10%, Ga's by 9% and Zn's by 4%. No value here is corrected for that. In five defects' cells with the usual potentials, a cutoff of 600 eV or four k-points moved an element's in r²SCAN by under 1% on average. No larger cell was tried, and no second code has repeated a film. Against seven measured couplings of Zn, Ga and O in crystalline oxides and hydroxides, r²SCAN's median miss was 20%, which misses our bar of 15%, LAK's 20% and HSE06's 18%. r²SCAN's were 20 to 26% too small at three Ga, 43% at the one Zn, and up to 17% too large at three O. With semicore potentials, which we tried afterwards, its median miss was 18%. We found none at In or H, or in a film."], "members": [{"member": "cell 1, site 107, Zn 18 (3 O)", "note": "Its form leaves a lasting rearrangement of the film. Its form is of a sort that in HSE06 is almost never as stable as charge +1, except in Ga-rich films with no In.", "r²SCAN": 34.1, "LAK": 35.0, "HSE06": 35.2}, {"member": "cell 1, site 107, Zn 50 (2 O)", "note": "Its form leaves a lasting rearrangement of the film. Its form is of a sort that in HSE06 is almost never as stable as charge +1, except in Ga-rich films with no In.", "r²SCAN": 38.8, "LAK": 39.6, "HSE06": 39.9}, {"note": "Its form leaves a lasting rearrangement of the film. Its form lies over another that a wider search found at its site. Its form is of a sort that in HSE06 is almost never as stable as charge +1, except in Ga-rich films with no In.", "r²SCAN": 17.9, "LAK": 18.5, "HSE06": 19.2}, {"member": "cell 1, site 76, Zn 16 (2 O)", "note": "Its form is shallow in r²SCAN, and may ionise in a larger cell. Its form leaves a lasting rearrangement of the film. Its form lies over another that a wider search found at its site. Its form is of a sort that in HSE06 is almost never as stable as charge +1, except in Ga-rich films with no In.", "r²SCAN": 39.0, "LAK": 39.6, "HSE06": 40.4}, {"member": "cell 1, site 76, Zn 27 (3 O)", "note": "Its form is shallow in r²SCAN, and may ionise in a larger cell. Its form leaves a lasting rearrangement of the film. Its form lies over another that a wider search found at its site. Its form is of a sort that in HSE06 is almost never as stable as charge +1, except in Ga-rich films with no In.", "r²SCAN": 18.5, "LAK": 19.2, "HSE06": 19.5}, {"member": "cell 1, site 86, Zn 20 (3 O)", "note": "Its form is of a sort that in HSE06 is almost never as stable as charge +1, except in Ga-rich films with no In.", "r²SCAN": 27.3, "LAK": 27.9, "HSE06": 29.2}, {"member": "cell 2, site 108, Zn 13 (2 O)", "note": "Its form leaves a lasting rearrangement of the film. Its form is of a sort that in HSE06 is almost never as stable as charge +1, except in Ga-rich films with no In.", "r²SCAN": 39.7, "LAK": 40.2, "HSE06": 40.2}, {"member": "cell 2, site 108, Zn 53 (3 O)", "note": "Its form leaves a lasting rearrangement of the film. Its form is of a sort that in HSE06 is almost never as stable as charge +1, except in Ga-rich films with no In.", "r²SCAN": 19.2, "LAK": 19.7, "HSE06": 20.3}, {"member": "cell 2, site 142, Zn 60 (3 O)", "note": "Its form is shallow in r²SCAN, and may ionise in a larger cell. Its form leaves a lasting rearrangement of the film. Its form is of a sort that in HSE06 is almost never as stable as charge +1, except in Ga-rich films with no In.", "r²SCAN": 31.3, "LAK": 32.1, "HSE06": 33.6}, {"member": "cell 2, site 142, Zn 70 (3 O)", "note": "Its form is shallow in r²SCAN, and may ionise in a larger cell. Its form leaves a lasting rearrangement of the film. Its form is of a sort that in HSE06 is almost never as stable as charge +1, except in Ga-rich films with no In.", "r²SCAN": 21.6}, {"member": "cell 2, site 72, Zn 35 (3 O)", "note": "Its form is shallow in r²SCAN, and may ionise in a larger cell. Its form leaves a lasting rearrangement of the film. Its form lies over another that a wider search found at its site. Its form is of a sort that in HSE06 is almost never as stable as charge +1, except in Ga-rich films with no In.", "r²SCAN": 18.8, "LAK": 19.3, "HSE06": 19.8}, {"member": "cell 2, site 83, Zn 25 (3 O)", "note": "Its form is shallow in r²SCAN, and may ionise in a larger cell. Its form lies over another that a wider search found at its site. Its form is of a sort that in HSE06 is almost never as stable as charge +1, except in Ga-rich films with no In.", "r²SCAN": 15.4, "LAK": 16.2, "HSE06": 17.4}, {"member": "cell 3, site 119, Zn 42 (3 O)", "note": "Its form is shallow in r²SCAN, and may ionise in a larger cell. Its form is of a sort that in HSE06 is almost never as stable as charge +1, except in Ga-rich films with no In.", "r²SCAN": 21.9, "LAK": 22.4}, {"member": "cell 3, site 119, Zn 66 (3 O)", "note": "Its form is shallow in r²SCAN, and may ionise in a larger cell. Its form is of a sort that in HSE06 is almost never as stable as charge +1, except in Ga-rich films with no In.", "r²SCAN": 19.2, "LAK": 20.3, "HSE06": 20.9}, {"member": "cell 3, site 146, Zn 53 (3 O)", "note": "Its form is shallow in r²SCAN, and may ionise in a larger cell. Its form is of a sort that in HSE06 is almost never as stable as charge +1, except in Ga-rich films with no In.", "r²SCAN": 25.8, "LAK": 26.6, "HSE06": 26.9}, {"member": "cell 3, site 84, Zn 24 (2 O)", "note": "Its form leaves a lasting rearrangement of the film. Its form is of a sort that in HSE06 is almost never as stable as charge +1, except in Ga-rich films with no In.", "r²SCAN": 38.2, "LAK": 38.8, "HSE06": 40.1}, {"member": "cell 3, site 84, Zn 54 (3 O)", "note": "Its form leaves a lasting rearrangement of the film. Its form is of a sort that in HSE06 is almost never as stable as charge +1, except in Ga-rich films with no In.", "r²SCAN": 21.4, "LAK": 22.0}, {"member": "cell 3, site 90, Zn 22 (3 O)", "note": "Its form is shallow in r²SCAN, and may ionise in a larger cell. Its form leaves a lasting rearrangement of the film. Its form is of a sort that in HSE06 is almost never as stable as charge +1, except in Ga-rich films with no In.", "r²SCAN": 15.7, "LAK": 16.5, "HSE06": 17.5}, {"note": "Its form leaves a lasting rearrangement of the film. Its form is of a sort that in HSE06 is almost never as stable as charge +1, except in Ga-rich films with no In.", "r²SCAN": 35.3, "LAK": 35.8, "HSE06": 36.0}, {"member": "cell 4, site 143, Zn 68 (2 O)", "note": "Its form is shallow in r²SCAN, and may ionise in a larger cell. Its form leaves a lasting rearrangement of the film. Its form is of a sort that in HSE06 is almost never as stable as charge +1, except in Ga-rich films with no In.", "r²SCAN": 36.9, "LAK": 37.4, "HSE06": 38.0}, {"note": "Its form is shallow in r²SCAN, and may ionise in a larger cell. Its form lies over another that a wider search found at its site. Its form is of a sort that in HSE06 is almost never as stable as charge +1, except in Ga-rich films with no In.", "r²SCAN": 22.8}, {"note": "Its form is shallow in r²SCAN, and may ionise in a larger cell. Its form lies over another that a wider search found at its site. Its form is of a sort that in HSE06 is almost never as stable as charge +1, except in Ga-rich films with no In.", "r²SCAN": 12.2, "LAK": 13.3, "HSE06": 14.1}, {"note": "Its form is shallow in r²SCAN, and may ionise in a larger cell. Its form leaves a lasting rearrangement of the film. Its form is of a sort that in HSE06 is almost never as stable as charge +1, except in Ga-rich films with no In.", "r²SCAN": 5.8, "LAK": 5.7, "HSE06": 6.1}, {"note": "Its form is shallow in r²SCAN, and may ionise in a larger cell. Its form leaves a lasting rearrangement of the film. Its form is of a sort that in HSE06 is almost never as stable as charge +1, except in Ga-rich films with no In.", "r²SCAN": 42.4, "LAK": 43.2, "HSE06": 43.9}, {"member": "cell 5, site 117, Zn 44 (3 O)", "note": "Its form leaves a lasting rearrangement of the film. Its form is of a sort that in HSE06 is almost never as stable as charge +1, except in Ga-rich films with no In.", "r²SCAN": 21.4}, {"member": "cell 5, site 128, Zn 18 (3 O)", "note": "Its form leaves a lasting rearrangement of the film. Its form is of a sort that in HSE06 is almost never as stable as charge +1, except in Ga-rich films with no In.", "r²SCAN": 16.1, "LAK": 17.2, "HSE06": 17.7}, {"member": "cell 5, site 81, Zn 36 (2 O)", "note": "Its form is shallow in r²SCAN, and may ionise in a larger cell. Its form is of a sort that in HSE06 is almost never as stable as charge +1, except in Ga-rich films with no In.", "r²SCAN": 36.1, "LAK": 36.8, "HSE06": 37.8}, {"member": "cell 5, site 81, Zn 51 (3 O)", "note": "Its form is shallow in r²SCAN, and may ionise in a larger cell. Its form is of a sort that in HSE06 is almost never as stable as charge +1, except in Ga-rich films with no In.", "r²SCAN": 12.8, "LAK": 13.5, "HSE06": 15.0}, {"note": "Its form leaves a lasting rearrangement of the film. Its form is of a sort that in HSE06 is almost never as stable as charge +1, except in Ga-rich films with no In."}, {"note": "Its form is shallow in r²SCAN, and may ionise in a larger cell. Its form is of a sort that in HSE06 is almost never as stable as charge +1, except in Ga-rich films with no In.", "r²SCAN": 42.2, "LAK": 43.2, "HSE06": 44.4}, {"note": "Its form is shallow in r²SCAN, and may ionise in a larger cell. Its form is of a sort that in HSE06 is almost never as stable as charge +1, except in Ga-rich films with no In.", "r²SCAN": 16.5, "LAK": 17.1, "HSE06": 17.6}, {"member": "cell 6, site 72, Zn 31 (3 O)", "note": "Its form lies over another that a wider search found at its site. Its form is of a sort that in HSE06 is almost never as stable as charge +1, except in Ga-rich films with no In.", "r²SCAN": 18.6, "LAK": 19.3, "HSE06": 19.7}, {"member": "cell 6, site 72, Zn 44 (3 O)", "note": "Its form lies over another that a wider search found at its site. Its form is of a sort that in HSE06 is almost never as stable as charge +1, except in Ga-rich films with no In.", "r²SCAN": 31.6, "LAK": 32.4, "HSE06": 33.0}, {"member": "cell 6, site 72, from a search of the whole cell, Zn 31 (3 O)", "note": "Its form leaves a lasting rearrangement of the film. Its form is of a sort that in HSE06 is almost never as stable as charge +1, except in Ga-rich films with no In.", "r²SCAN": 21.3, "LAK": 22.3}, {"member": "cell 6, site 72, from a search of the whole cell, Zn 44 (3 O)", "note": "Its form leaves a lasting rearrangement of the film. Its form is of a sort that in HSE06 is almost never as stable as charge +1, except in Ga-rich films with no In.", "r²SCAN": 31.8, "LAK": 32.5, "HSE06": 33.1}, {"member": "cell 6, site 91, Zn 19 (3 O)", "note": "Its form leaves a lasting rearrangement of the film. Its form is of a sort that in HSE06 is almost never as stable as charge +1, except in Ga-rich films with no In.", "r²SCAN": 21.7, "LAK": 22.7}, {"member": "cell 6, site 91, Zn 44 (3 O)", "note": "Its form leaves a lasting rearrangement of the film. Its form is of a sort that in HSE06 is almost never as stable as charge +1, except in Ga-rich films with no In.", "r²SCAN": 26.3, "LAK": 27.3, "HSE06": 28.3}, {"note": "Its form leaves a lasting rearrangement of the film. Its form is of a sort that in HSE06 is almost never as stable as charge +1, except in Ga-rich films with no In."}, {"note": "Its form is shallow in r²SCAN, and may ionise in a larger cell. Its form leaves a lasting rearrangement of the film. Its form is of a sort that in HSE06 is almost never as stable as charge +1, except in Ga-rich films with no In.", "r²SCAN": 34.1, "LAK": 34.9, "HSE06": 35.1}, {"note": "Its form is shallow in r²SCAN, and may ionise in a larger cell. Its form leaves a lasting rearrangement of the film. Its form is of a sort that in HSE06 is almost never as stable as charge +1, except in Ga-rich films with no In.", "LAK": 24.4, "HSE06": 25.6}, {"note": "Its form is shallow in r²SCAN, and may ionise in a larger cell. Its form leaves a lasting rearrangement of the film. Its form is of a sort that in HSE06 is almost never as stable as charge +1, except in Ga-rich films with no In.", "LAK": 16.6, "HSE06": 16.9}, {"note": "Its form is shallow in r²SCAN, and may ionise in a larger cell. Its form leaves a lasting rearrangement of the film. Its form is of a sort that in HSE06 is almost never as stable as charge +1, except in Ga-rich films with no In.", "r²SCAN": 9.1, "LAK": 10.1, "HSE06": 10.6}]}, {"quantity": "the size of ⁶⁷Zn's C_Q at the most changed metal within 4 Å at charge +1, in MHz", "methods_and_checks": ["Plane-wave PAW DFT in VASP 6.6.1, with the potentials In_d, Ga_d_GW, Zn, O and H, at 450 eV, in a periodic amorphous cell of about 72 metal atoms, made self-consistent at the one k-point (¼, ¼, ¼). Each run begins with a rough one in PBEsol, which in a charged cell gives a BRMIX warning, as it starts from neutral atoms. Every run is a single point at a structure that r²SCAN relaxed in our DFT code, in a cell that a learned potential had quenched. A defect's structure is a minimum from a search about one site. It needn't be the lowest there, nor its charge the stable one. Its O are matched to the perfect film's by the least movement, which also names any vacant site, and a distance from the defect is from the nearest of that site and its H. r²SCAN and LAK are meta-GGAs, and HSE06 is a screened hybrid. A quadrupole coupling, as NMR sees it, is C_Q = eQV_zz/h, where V_zz is the largest principal value in size of the electric field gradient at the nucleus, with the atoms at rest and no spin. η is that tensor's asymmetry, from 0 to 1, and near 1 the sign of C_Q means little. Q is 2.85783 for ²H, −25.58 for ¹⁷O, 772 for ¹¹⁵In, 107 for ⁷¹Ga and 122 for ⁶⁷Zn, in mb (Pyykkö, Mol. The cores are frozen, so their polarisation is left out. The atoms described are any H, any hydroxyl's O, the nearest metal to any H on metal and, where electrons are trapped, the nearby metal or pair of metals whose spheres gain most s electrons in r²SCAN. Beside an H, those must also match the metals that hold the electrons in our DFT code. If that leaves no O or no metal, the most changed one is added, which is that within 4 Å whose 1s level the defect moves most, up or down. In, Ga and Zn count as bonded to O within 2.65, 2.35 and 2.5 Å, and to H within 2.45, 2.2 and 2.25, and H to O within 1.3. Against PySCF's r²SCAN with all electrons in 11 small molecules, the gradients at In, Ga and Zn were on average 10 to 12% too small with the usual potentials, and 2 to 4% with semicore ones, which free the next s and p shells. With either they were about 4% too small at O, and 3% too large at H. In four cells of amorphous InGaZnO₄, semicore potentials raised In's by 10%, Ga's by 9% and Zn's by 4%. No value here is corrected for that. In five defects' cells with the usual potentials, a cutoff of 600 eV or four k-points moved an element's in r²SCAN by under 1% on average. No larger cell was tried, and no second code has repeated a film. Against seven measured couplings of Zn, Ga and O in crystalline oxides and hydroxides, r²SCAN's median miss was 20%, which misses our bar of 15%, LAK's 20% and HSE06's 18%. r²SCAN's were 20 to 26% too small at three Ga, 43% at the one Zn, and up to 17% too large at three O. With semicore potentials, which we tried afterwards, its median miss was 18%. We found none at In or H, or in a film."], "members": [{"member": "cell 1, site 107, Zn 18 (4 O)", "r²SCAN": 14.1, "LAK": 14.5, "HSE06": 14.5}, {"member": "cell 1, site 76, Zn 47 (4 O)", "note": "Its form leaves a lasting rearrangement of the film.", "r²SCAN": 18.5, "LAK": 19.0, "HSE06": 18.9}, {"member": "cell 1, site 86, Zn 43 (4 O)", "r²SCAN": 22.3}, {"member": "cell 2, site 108, Zn 48 (4 O)", "r²SCAN": 21.6, "LAK": 21.9, "HSE06": 22.1}, {"member": "cell 2, site 142, Zn 57 (4 O)", "note": "Its form leaves a lasting rearrangement of the film.", "r²SCAN": 32.6, "LAK": 33.3, "HSE06": 32.6}, {"member": "cell 2, site 72, Zn 63 (4 O)", "r²SCAN": 21.4, "LAK": 21.6}, {"member": "cell 3, site 119, Zn 42 (4 O)", "note": "Its form leaves a lasting rearrangement of the film.", "r²SCAN": 22.1}, {"member": "cell 3, site 146, Zn 66 (5 O)", "note": "Its form leaves a lasting rearrangement of the film.", "r²SCAN": 25.1, "LAK": 25.6, "HSE06": 26.1}, {"member": "cell 3, site 90, Zn 44 (4 O)", "note": "Its form leaves a lasting rearrangement of the film.", "HSE06": 24.4}, {"r²SCAN": 38.6, "LAK": 39.1, "HSE06": 40.1}, {"member": "cell 4, site 143, Zn 27 (4 O)", "r²SCAN": 14.7, "LAK": 14.9}, {"member": "cell 4, site 96, Zn 50 (4 O)", "r²SCAN": 12.4, "LAK": 12.6, "HSE06": 13.0}, {"member": "cell 5, site 117, Zn 67 (5 O)", "LAK": 30.1, "HSE06": 31.2}, {"member": "cell 5, site 128, Zn 17 (3 O)", "r²SCAN": 42.0, "LAK": 42.7, "HSE06": 42.6}, {"member": "cell 5, site 81, Zn 36 (4 O)"}, {"note": "Its form leaves a lasting rearrangement of the film.", "r²SCAN": 21.7, "LAK": 22.1, "HSE06": 22.0}, {"note": "Its form leaves a lasting rearrangement of the film."}, {"member": "cell 6, site 72, Zn 23 (4 O)", "note": "Its form lies over another that a wider search found at its site.", "r²SCAN": 17.8, "LAK": 18.1, "HSE06": 18.2}, {"r²SCAN": 25.7, "LAK": 26.1, "HSE06": 26.1}, {"member": "cell 7, site 131, Zn 15 (3 O)", "note": "Its form leaves a lasting rearrangement of the film.", "r²SCAN": 49.7, "LAK": 50.6, "HSE06": 50.4}]}, {"quantity": "the size of ⁶⁷Zn's C_Q at the nearest metal to an H on metal at charge −1, in MHz", "methods_and_checks": ["Plane-wave PAW DFT in VASP 6.6.1, with the potentials In_d, Ga_d_GW, Zn, O and H, at 450 eV, in a periodic amorphous cell of about 72 metal atoms, made self-consistent at the one k-point (¼, ¼, ¼). Each run begins with a rough one in PBEsol, which in a charged cell gives a BRMIX warning, as it starts from neutral atoms. Every run is a single point at a structure that r²SCAN relaxed in our DFT code, in a cell that a learned potential had quenched. A defect's structure is a minimum from a search about one site. It needn't be the lowest there, nor its charge the stable one. Its O are matched to the perfect film's by the least movement, which also names any vacant site, and a distance from the defect is from the nearest of that site and its H. r²SCAN and LAK are meta-GGAs, and HSE06 is a screened hybrid. A quadrupole coupling, as NMR sees it, is C_Q = eQV_zz/h, where V_zz is the largest principal value in size of the electric field gradient at the nucleus, with the atoms at rest and no spin. η is that tensor's asymmetry, from 0 to 1, and near 1 the sign of C_Q means little. Q is 2.85783 for ²H, −25.58 for ¹⁷O, 772 for ¹¹⁵In, 107 for ⁷¹Ga and 122 for ⁶⁷Zn, in mb (Pyykkö, Mol. The cores are frozen, so their polarisation is left out. The atoms described are any H, any hydroxyl's O, the nearest metal to any H on metal and, where electrons are trapped, the nearby metal or pair of metals whose spheres gain most s electrons in r²SCAN. Beside an H, those must also match the metals that hold the electrons in our DFT code. If that leaves no O or no metal, the most changed one is added, which is that within 4 Å whose 1s level the defect moves most, up or down. In, Ga and Zn count as bonded to O within 2.65, 2.35 and 2.5 Å, and to H within 2.45, 2.2 and 2.25, and H to O within 1.3. Against PySCF's r²SCAN with all electrons in 11 small molecules, the gradients at In, Ga and Zn were on average 10 to 12% too small with the usual potentials, and 2 to 4% with semicore ones, which free the next s and p shells. With either they were about 4% too small at O, and 3% too large at H. In four cells of amorphous InGaZnO₄, semicore potentials raised In's by 10%, Ga's by 9% and Zn's by 4%. No value here is corrected for that. In five defects' cells with the usual potentials, a cutoff of 600 eV or four k-points moved an element's in r²SCAN by under 1% on average. No larger cell was tried, and no second code has repeated a film. Against seven measured couplings of Zn, Ga and O in crystalline oxides and hydroxides, r²SCAN's median miss was 20%, which misses our bar of 15%, LAK's 20% and HSE06's 18%. r²SCAN's were 20 to 26% too small at three Ga, 43% at the one Zn, and up to 17% too large at three O. With semicore potentials, which we tried afterwards, its median miss was 18%. We found none at In or H, or in a film."], "members": [{"member": "cell 1, site 107, Zn 50 (3 O and 1 H)", "note": "Its form leaves a lasting rearrangement of the film. Its form is of a sort that usually isn't the lowest at this charge.", "r²SCAN": 20.1, "LAK": 20.7, "HSE06": 21.1}, {"note": "Its form leaves a lasting rearrangement of the film. Its form is of a sort that usually isn't the lowest at this charge.", "r²SCAN": 34.0, "LAK": 34.2, "HSE06": 35.5}, {"member": "cell 1, site 76, Zn 45 (3 O and 1 H)", "note": "Its form is of a sort that usually isn't the lowest at this charge.", "r²SCAN": 19.3, "LAK": 19.6, "HSE06": 20.4}, {"member": "cell 1, site 86, Zn 52 (3 O and 1 H)", "note": "Its form is of a sort that usually isn't the lowest at this charge.", "r²SCAN": 24.3, "LAK": 25.0, "HSE06": 24.9}, {"member": "cell 2, site 108, Zn 68 (3 O and 1 H)", "note": "Its form is of a sort that usually isn't the lowest at this charge.", "r²SCAN": 15.7, "LAK": 16.1, "HSE06": 16.4}, {"member": "cell 2, site 142, Zn 65 (3 O and 1 H)", "note": "Its form is of a sort that usually isn't the lowest at this charge.", "r²SCAN": 10.1, "LAK": 10.1, "HSE06": 10.2}, {"member": "cell 2, site 83, Zn 37 (3 O and 1 H)", "note": "Its form is of a sort that usually isn't the lowest at this charge.", "r²SCAN": 18.6, "LAK": 19.1, "HSE06": 19.3}, {"member": "cell 3, site 119, Zn 24 (3 O and 1 H)", "note": "Its form is of a sort that usually isn't the lowest at this charge.", "r²SCAN": 28.3}, {"member": "cell 3, site 146, Zn 50 (4 O and 1 H)", "note": "Its form is of a sort that usually isn't the lowest at this charge.", "r²SCAN": 4.3, "LAK": 4.3, "HSE06": 4.1}, {"member": "cell 3, site 90, Zn 14 (3 O and 1 H)", "note": "Its form is of a sort that usually isn't the lowest at this charge.", "r²SCAN": 39.8, "LAK": 40.5, "HSE06": 40.5}, {"note": "Its form is of a sort that usually isn't the lowest at this charge.", "r²SCAN": 14.6, "LAK": 14.9, "HSE06": 15.0}, {"note": "Its form leaves a lasting rearrangement of the film. Its form is of a sort that usually isn't the lowest at this charge.", "r²SCAN": 14.1, "LAK": 14.4, "HSE06": 15.0}, {"member": "cell 4, site 143, Zn 33 (3 O and 1 H)", "note": "Its form leaves a lasting rearrangement of the film. Its form is of a sort that usually isn't the lowest at this charge.", "r²SCAN": 17.8, "LAK": 18.2, "HSE06": 18.3}, {"member": "cell 4, site 96, Zn 54 (3 O and 1 H)", "note": "Its form is of a sort that usually isn't the lowest at this charge.", "r²SCAN": 40.7, "LAK": 41.4, "HSE06": 41.7}, {"note": "Its form is of a sort that usually isn't the lowest at this charge.", "r²SCAN": 6.0, "LAK": 5.8, "HSE06": 6.0}, {"member": "cell 5, site 117, Zn 56 (4 O and 1 H)", "note": "Its form is of a sort that usually isn't the lowest at this charge.", "r²SCAN": 18.8, "LAK": 19.4, "HSE06": 20.0}, {"member": "cell 5, site 128, Zn 62 (3 O and 1 H)", "note": "Its form leaves a lasting rearrangement of the film. Its form is of a sort that usually isn't the lowest at this charge.", "r²SCAN": 21.5, "HSE06": 22.4}, {"member": "cell 5, site 81, Zn 27 (3 O and 1 H)", "note": "Its form is of a sort that usually isn't the lowest at this charge.", "HSE06": 23.8}, {"note": "Its form is of a sort that usually isn't the lowest at this charge.", "r²SCAN": 15.0, "LAK": 15.4, "HSE06": 15.7}, {"note": "Its form leaves a lasting rearrangement of the film. Its form is of a sort that usually isn't the lowest at this charge.", "r²SCAN": 27.7, "LAK": 28.2, "HSE06": 28.4}, {"member": "cell 6, site 72, Zn 62 (3 O and 1 H)", "note": "Its form leaves a lasting rearrangement of the film. Its form is of a sort that usually isn't the lowest at this charge.", "r²SCAN": 16.7, "LAK": 17.3, "HSE06": 17.7}, {"member": "cell 6, site 91, Zn 44 (3 O and 1 H)", "note": "Its form is of a sort that usually isn't the lowest at this charge.", "r²SCAN": 18.3, "LAK": 18.3, "HSE06": 18.3}, {"note": "Its form is of a sort that usually isn't the lowest at this charge.", "r²SCAN": 14.5, "HSE06": 14.9}, {"note": "Its form leaves a lasting rearrangement of the film. Its form is of a sort that usually isn't the lowest at this charge.", "r²SCAN": 23.8, "LAK": 24.4, "HSE06": 24.3}, {"member": "cell 7, site 131, Zn 51 (3 O and 1 H)", "note": "Its form is of a sort that usually isn't the lowest at this charge.", "r²SCAN": 9.9, "LAK": 10.1, "HSE06": 10.4}, {"note": "Its form leaves a lasting rearrangement of the film. Its form is of a sort that usually isn't the lowest at this charge.", "r²SCAN": 19.8, "LAK": 20.3, "HSE06": 20.8}]}, {"quantity": "the size of ⁷¹Ga's C_Q at the most changed metal within 4 Å at charge +1, in MHz", "methods_and_checks": ["Plane-wave PAW DFT in VASP 6.6.1, with the potentials In_d, Ga_d_GW, Zn, O and H, at 450 eV, in a periodic amorphous cell of about 72 metal atoms, made self-consistent at the one k-point (¼, ¼, ¼). Each run begins with a rough one in PBEsol, which in a charged cell gives a BRMIX warning, as it starts from neutral atoms. Every run is a single point at a structure that r²SCAN relaxed in our DFT code, in a cell that a learned potential had quenched. A defect's structure is a minimum from a search about one site. It needn't be the lowest there, nor its charge the stable one. Its O are matched to the perfect film's by the least movement, which also names any vacant site, and a distance from the defect is from the nearest of that site and its H. r²SCAN and LAK are meta-GGAs, and HSE06 is a screened hybrid. A quadrupole coupling, as NMR sees it, is C_Q = eQV_zz/h, where V_zz is the largest principal value in size of the electric field gradient at the nucleus, with the atoms at rest and no spin. η is that tensor's asymmetry, from 0 to 1, and near 1 the sign of C_Q means little. Q is 2.85783 for ²H, −25.58 for ¹⁷O, 772 for ¹¹⁵In, 107 for ⁷¹Ga and 122 for ⁶⁷Zn, in mb (Pyykkö, Mol. The cores are frozen, so their polarisation is left out. The atoms described are any H, any hydroxyl's O, the nearest metal to any H on metal and, where electrons are trapped, the nearby metal or pair of metals whose spheres gain most s electrons in r²SCAN. Beside an H, those must also match the metals that hold the electrons in our DFT code. If that leaves no O or no metal, the most changed one is added, which is that within 4 Å whose 1s level the defect moves most, up or down. In, Ga and Zn count as bonded to O within 2.65, 2.35 and 2.5 Å, and to H within 2.45, 2.2 and 2.25, and H to O within 1.3. Against PySCF's r²SCAN with all electrons in 11 small molecules, the gradients at In, Ga and Zn were on average 10 to 12% too small with the usual potentials, and 2 to 4% with semicore ones, which free the next s and p shells. With either they were about 4% too small at O, and 3% too large at H. In four cells of amorphous InGaZnO₄, semicore potentials raised In's by 10%, Ga's by 9% and Zn's by 4%. No value here is corrected for that. In five defects' cells with the usual potentials, a cutoff of 600 eV or four k-points moved an element's in r²SCAN by under 1% on average. No larger cell was tried, and no second code has repeated a film. Against seven measured couplings of Zn, Ga and O in crystalline oxides and hydroxides, r²SCAN's median miss was 20%, which misses our bar of 15%, LAK's 20% and HSE06's 18%. r²SCAN's were 20 to 26% too small at three Ga, 43% at the one Zn, and up to 17% too large at three O. With semicore potentials, which we tried afterwards, its median miss was 18%. We found none at In or H, or in a film."], "members": [{"note": "Its form leaves a lasting rearrangement of the film.", "r²SCAN": 16.0, "LAK": 16.1, "HSE06": 16.7}, {"member": "cell 2, site 83, Ga 9 (4 O)", "r²SCAN": 17.7, "LAK": 17.8, "HSE06": 18.3}, {"member": "cell 3, site 84, Ga 9 (4 O)", "r²SCAN": 18.5, "LAK": 18.7, "HSE06": 19.3}, {"note": "Its form lies over another that a wider search found at its site."}, {"r²SCAN": 14.0, "LAK": 14.1, "HSE06": 14.7}, {"member": "cell 6, site 91, Ga 7 (4 O)", "note": "Its form leaves a lasting rearrangement of the film.", "r²SCAN": 17.9, "LAK": 18.0, "HSE06": 18.6}]}, {"quantity": "the size of ⁷¹Ga's C_Q at a metal with a share of the trapped electrons at charge −1 (with two electrons trapped on metals), in MHz", "methods_and_checks": ["Plane-wave PAW DFT in VASP 6.6.1, with the potentials In_d, Ga_d_GW, Zn, O and H, at 450 eV, in a periodic amorphous cell of about 72 metal atoms, made self-consistent at the one k-point (¼, ¼, ¼). Each run begins with a rough one in PBEsol, which in a charged cell gives a BRMIX warning, as it starts from neutral atoms. Every run is a single point at a structure that r²SCAN relaxed in our DFT code, in a cell that a learned potential had quenched. A defect's structure is a minimum from a search about one site. It needn't be the lowest there, nor its charge the stable one. Its O are matched to the perfect film's by the least movement, which also names any vacant site, and a distance from the defect is from the nearest of that site and its H. r²SCAN and LAK are meta-GGAs, and HSE06 is a screened hybrid. A quadrupole coupling, as NMR sees it, is C_Q = eQV_zz/h, where V_zz is the largest principal value in size of the electric field gradient at the nucleus, with the atoms at rest and no spin. η is that tensor's asymmetry, from 0 to 1, and near 1 the sign of C_Q means little. Q is 2.85783 for ²H, −25.58 for ¹⁷O, 772 for ¹¹⁵In, 107 for ⁷¹Ga and 122 for ⁶⁷Zn, in mb (Pyykkö, Mol. The cores are frozen, so their polarisation is left out. The atoms described are any H, any hydroxyl's O, the nearest metal to any H on metal and, where electrons are trapped, the nearby metal or pair of metals whose spheres gain most s electrons in r²SCAN. Beside an H, those must also match the metals that hold the electrons in our DFT code. If that leaves no O or no metal, the most changed one is added, which is that within 4 Å whose 1s level the defect moves most, up or down. In, Ga and Zn count as bonded to O within 2.65, 2.35 and 2.5 Å, and to H within 2.45, 2.2 and 2.25, and H to O within 1.3. Against PySCF's r²SCAN with all electrons in 11 small molecules, the gradients at In, Ga and Zn were on average 10 to 12% too small with the usual potentials, and 2 to 4% with semicore ones, which free the next s and p shells. With either they were about 4% too small at O, and 3% too large at H. In four cells of amorphous InGaZnO₄, semicore potentials raised In's by 10%, Ga's by 9% and Zn's by 4%. No value here is corrected for that. In five defects' cells with the usual potentials, a cutoff of 600 eV or four k-points moved an element's in r²SCAN by under 1% on average. No larger cell was tried, and no second code has repeated a film. Against seven measured couplings of Zn, Ga and O in crystalline oxides and hydroxides, r²SCAN's median miss was 20%, which misses our bar of 15%, LAK's 20% and HSE06's 18%. r²SCAN's were 20 to 26% too small at three Ga, 43% at the one Zn, and up to 17% too large at three O. With semicore potentials, which we tried afterwards, its median miss was 18%. We found none at In or H, or in a film."], "members": [{"note": "Its form leaves a lasting rearrangement of the film. Its form lies over another that a wider search found at its site. Its form is of a sort that in HSE06 is almost never as stable as charge +1, except in Ga-rich films with no In.", "LAK": 21.9, "HSE06": 22.4}, {"member": "cell 1, site 86, Ga 4 (3 O)", "note": "Its form is of a sort that in HSE06 is almost never as stable as charge +1, except in Ga-rich films with no In.", "r²SCAN": 25.0, "LAK": 26.2, "HSE06": 26.8}, {"member": "cell 2, site 72, Ga 6 (3 O)", "note": "Its form is shallow in r²SCAN, and may ionise in a larger cell. Its form leaves a lasting rearrangement of the film. Its form lies over another that a wider search found at its site. Its form is of a sort that in HSE06 is almost never as stable as charge +1, except in Ga-rich films with no In.", "r²SCAN": 26.2, "HSE06": 27.6}, {"note": "Its form leaves a lasting rearrangement of the film. Its form is of a sort that in HSE06 is almost never as stable as charge +1, except in Ga-rich films with no In.", "r²SCAN": 22.0, "LAK": 23.2}, {"member": "cell 4, site 96, Ga 2 (3 O)", "note": "Its form leaves a lasting rearrangement of the film. Its form is of a sort that in HSE06 is almost never as stable as charge +1, except in Ga-rich films with no In.", "r²SCAN": 23.9, "LAK": 24.6, "HSE06": 25.5}, {"member": "cell 5, site 117, Ga 0 (3 O)", "note": "Its form leaves a lasting rearrangement of the film. Its form is of a sort that in HSE06 is almost never as stable as charge +1, except in Ga-rich films with no In.", "r²SCAN": 18.1, "LAK": 19.4, "HSE06": 19.3}, {"member": "cell 5, site 128, Ga 1 (3 O)", "note": "Its form leaves a lasting rearrangement of the film. Its form is of a sort that in HSE06 is almost never as stable as charge +1, except in Ga-rich films with no In.", "r²SCAN": 20.7, "LAK": 21.5, "HSE06": 21.6}, {"note": "Its form leaves a lasting rearrangement of the film. Its form is of a sort that in HSE06 is almost never as stable as charge +1, except in Ga-rich films with no In."}, {"note": "Its form leaves a lasting rearrangement of the film. Its form is of a sort that in HSE06 is almost never as stable as charge +1, except in Ga-rich films with no In."}, {"member": "cell 7, site 131, Ga 1 (3 O)", "note": "Its form is of a sort that in HSE06 is almost never as stable as charge +1, except in Ga-rich films with no In.", "LAK": 24.5, "HSE06": 24.7}, {"member": "cell 7, site 131, Ga 5 (3 O)", "note": "Its form is of a sort that in HSE06 is almost never as stable as charge +1, except in Ga-rich films with no In.", "r²SCAN": 27.9, "LAK": 28.8, "HSE06": 29.2}]}]}